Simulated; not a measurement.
{"material": "amorphous La₀.₇Mg₀.₃O₁.₃₅ on GaN", "family": "amorphous insulators on GaN and silicon carbide", "design": {"channel": "GaN", "host": "La", "guest": "Mg", "share": 0.3, "nitrogen": 0}, "what": "one cell of amorphous La₀.₇Mg₀.₃O₁.₃₅", "formula": "La30Mg13O58", "method": "Quenched from the melt with the learned potential PET-MAD, which also gave the vibrations, and relaxed with its cell in r²SCAN (our DFT code). The gap with vibrations is from one snapshot, so its difference from the gap at rest is noisy. A gap is at Γ. It passes over one filled level for every 20 anions, and up to as many empty ones that are spread over fewer than ten atoms. The optical permittivity is from r²SCAN in VASP.", "check_against_measurements": {"summary": "Barriers for holes were compared with 18 photoemission values from three groups, mostly of simple oxides on GaN. A change of insulator within one group's values was 0.63 eV off, against 1.03 eV for predicting no change, but among the metal oxides alone it was hardly better than predicting no change. Barriers for electrons failed the same check (1.6 eV off, no better than no change), and oxynitrides, the interface's own dipole and the other properties are unchecked.", "properties": {"barrier for holes": {"bar": "missed, with an error in a change of 0.63 eV, where 0.5 was allowed and predicting no change gives 1.03", "least_change_taken_as_resolved": "0.65 eV"}}, "failed": {"barrier for electrons": "an error in a change of 1.63 eV, against a bar of 0.50 and 1.60 for predicting no change"}}, "known_limit": "Against 12 measured cases on GaN and SiC, ten of this method's conduction edges were within about 0.8 eV, as often high as low. MgO's was about 3 eV too low, and that of an oxide of Al and Ti 1.5 eV too high. So a change in the barrier for electrons between insulators was no better than predicting none.", "caveats": ["By our own rule, a cell is partly crystallised if its cations' strongest Bragg peak is over half a perfect crystal's. Glassy ones have 0.15 to 0.4 of it, and some lie between.", "The hybrid's gaps of these glasses can miss those of real films by about 2 eV either way. Silica's is 9.9 eV against a measured 8.9 (Afanas'ev and Stesmans, 2000), and MgO's barriers on GaN are 2.3 eV for holes and 0.1 for electrons, against a measured 1.2 and 2.8 (Supardan and colleagues, 2019)."], "quench_ps": 14.4, "partly_crystallised": false, "density_g_cm3": 5.307, "optical_permittivity_zz": 3.849, "gap_ev": {"r2scan": 3.55, "hse06": 4.521, "dielectric_dependent_pbe0": 5.336, "dielectric_dependent_pbe0_with_vibrations": 4.939}, "cations": {"La": {"anions_around": 6.167, "median_bond_angstrom": 2.45}, "Mg": {"anions_around": 4.308, "median_bond_angstrom": 1.994}}, "largest_force_left_ev_angstrom": 0.032, "structure_from_learned_potential": {"lattice_angstrom": [[11.915, 0.0, 0.0], [0.0, 11.915, 0.0], [0.0, 0.0, 11.915]], "sites_fractional": [["O", 0.1035, 0.8427, 0.8087], ["O", 0.0374, 0.9342, 0.3504], ["O", 0.1823, 0.5458, 0.2522], ["O", 0.2659, 0.323, 0.5416], ["La", 0.6475, 0.7431, 0.3267], ["O", 0.9119, 0.7248, 0.6568], ["O", 0.9636, 0.2951, 0.0078], ["O", 0.4279, 0.5586, 0.6055], ["O", 0.4681, 0.4103, 0.162], ["La", 0.1509, 0.2463, 0.1102], ["La", 0.8579, 0.2384, 0.1832], ["O", 0.3433, 0.1856, 0.0667], ["O", 0.265, 0.1323, 0.8037], ["La", 0.625, 0.2154, 0.3829], ["O", 0.3269, 0.4236, 0.7889], ["O", 0.475, 0.6322, 0.255], ["La", 0.1454, 0.5006, 0.8753], ["O", 0.3759, 0.777, 0.7089], ["Mg", 0.4065, 0.266, 0.1959], ["O", 0.834, 0.7843, 0.4007], ["La", 0.8601, 0.9995, 0.4107], ["Mg", 0.5346, 0.4799, 0.2973], ["Mg", 0.3027, 0.4558, 0.6289], ["La", 0.344, 0.1728, 0.4401], ["O", 0.5105, 0.3631, 0.4118], ["La", 0.7691, 0.6118, 0.7774], ["La", 0.8653, 0.6982, 0.0552], ["Mg", 0.1781, 0.949, 0.4291], ["O", 0.7005, 0.7808, 0.1361], ["O", 0.6627, 0.5543, 0.3753], ["Mg", 0.6206, 0.1203, 0.9272], ["O", 0.5096, 0.1167, 0.8008], ["O", 0.0117, 0.3634, 0.2401], ["La", 0.9219, 0.8987, 0.748], ["La", 0.3396, 0.0085, 0.1525], ["O", 0.8103, 0.4607, 0.5581], ["La", 0.1455, 0.1941, 0.6641], ["La", 0.3865, 0.966, 0.8096], ["La", 0.8877, 0.1476, 0.8965], ["Mg", 0.0427, 0.5154, 0.1641], ["O", 0.5783, 0.955, 0.9833], ["La", 0.836, 0.4738, 0.3522], ["O", 0.5099, 0.0883, 0.4984], ["O", 0.7849, 0.5283, 0.9698], ["La", 0.1988, 0.7538, 0.6591], ["La", 0.1457, 0.4023, 0.3882], ["La", 0.6244, 0.4357, 0.0414], ["La", 0.3496, 0.7565, 0.3453], ["O", 0.259, 0.271, 0.2803], ["O", 0.508, 0.8185, 0.4542], ["O", 0.6755, 0.9972, 0.3459], ["O", 0.5669, 0.8921, 0.7305], ["O", 0.2317, 0.3939, 0.0163], ["O", 0.0316, 0.3425, 0.5655], ["O", 0.4785, 0.1365, 0.2678], ["O", 0.6559, 0.2687, 0.6211], ["O", 0.8261, 0.2076, 0.4117], ["O", 0.8017, 0.939, 0.594], ["O", 0.1959, 0.0712, 0.5337], ["O", 0.2978, 0.7573, 0.1542], ["La", 0.4922, 0.777, 0.0654], ["La", 0.6302, 0.0581, 0.6508], ["O", 0.9527, 0.5023, 0.7992], ["O", 0.507, 0.5898, 0.9929], ["La", 0.8558, 0.2711, 0.6057], ["O", 0.3214, 0.9664, 0.3495], ["Mg", 0.6695, 0.8949, 0.8589], ["Mg", 0.8852, 0.4105, 0.9137], ["Mg", 0.6494, 0.3267, 0.7799], ["O", 0.0086, 0.8161, 0.1322], ["O", 0.2747, 0.6371, 0.9242], ["Mg", 0.0222, 0.9683, 0.1901], ["O", 0.577, 0.2909, 0.9245], ["O", 0.7953, 0.7888, 0.8702], ["O", 0.8094, 0.2995, 0.8142], ["O", 0.1441, 0.0486, 0.1217], ["O", 0.7455, 0.0373, 0.8256], ["O", 0.0552, 0.5993, 0.0214], ["O", 0.7413, 0.1483, 0.0434], ["La", 0.1677, 0.7877, 0.002], ["La", 0.3261, 0.5465, 0.1174], ["O", 0.9691, 0.1175, 0.7185], ["O", 0.1789, 0.5631, 0.6723], ["Mg", 0.5215, 0.7781, 0.6154], ["O", 0.906, 0.5987, 0.2184], ["La", 0.3794, 0.2627, 0.8891], ["O", 0.3416, 0.8962, 0.9794], ["La", 0.5985, 0.4818, 0.5593], ["La", 0.9904, 0.5387, 0.611], ["Mg", 0.7889, 0.775, 0.5587], ["La", 0.6894, 0.9821, 0.15], ["O", 0.6626, 0.6847, 0.617], ["O", 0.614, 0.4875, 0.7683], ["O", 0.878, 0.0442, 0.208], ["O", 0.1838, 0.7855, 0.4657], ["La", 0.0179, 0.7314, 0.332], ["O", 0.0093, 0.5527, 0.4208], ["O", 0.7123, 0.3573, 0.226], ["Mg", 0.5053, 0.9727, 0.3722], ["La", 0.4339, 0.5913, 0.8043], ["O", 0.5035, 0.8841, 0.224]]}, "structure_after_r2scan": {"lattice_angstrom": [[12.02, 0.185, 0.042], [0.185, 11.642, 0.121], [0.042, 0.121, 12.104]], "sites_fractional": [["O", 0.1004, 0.8411, 0.8082], ["O", 0.0382, 0.9365, 0.3437], ["O", 0.1784, 0.5428, 0.2515], ["O", 0.2649, 0.3237, 0.5412], ["La", 0.657, 0.7495, 0.3293], ["O", 0.9114, 0.724, 0.6572], ["O", 0.9628, 0.2923, 0.0093], ["O", 0.4258, 0.5664, 0.6051], ["O", 0.4676, 0.4072, 0.1601], ["La", 0.1483, 0.244, 0.1124], ["La", 0.8518, 0.246, 0.1797], ["O", 0.345, 0.1803, 0.0695], ["O", 0.2662, 0.1309, 0.8025], ["La", 0.6222, 0.2193, 0.3903], ["O", 0.3273, 0.4246, 0.7884], ["O", 0.487, 0.6342, 0.244], ["La", 0.1444, 0.5068, 0.8767], ["O", 0.375, 0.7842, 0.7089], ["Mg", 0.4063, 0.2608, 0.1956], ["O", 0.8421, 0.7839, 0.4019], ["La", 0.8604, 0.9999, 0.4051], ["Mg", 0.5532, 0.4768, 0.287], ["Mg", 0.3046, 0.4576, 0.6283], ["La", 0.341, 0.1651, 0.4414], ["O", 0.5149, 0.3737, 0.4124], ["La", 0.7684, 0.6103, 0.7741], ["La", 0.8649, 0.6963, 0.0545], ["Mg", 0.1753, 0.9468, 0.4245], ["O", 0.7033, 0.7879, 0.138], ["O", 0.6697, 0.5569, 0.3778], ["Mg", 0.6194, 0.1229, 0.9236], ["O", 0.5098, 0.1163, 0.7988], ["O", 0.0129, 0.3564, 0.2388], ["La", 0.919, 0.898, 0.7485], ["La", 0.334, 0.001, 0.1548], ["O", 0.8122, 0.4624, 0.5664], ["La", 0.1454, 0.1886, 0.664], ["La", 0.3911, 0.9627, 0.816], ["La", 0.8858, 0.1466, 0.9004], ["Mg", 0.0425, 0.5116, 0.1626], ["O", 0.5801, 0.9577, 0.9848], ["La", 0.8404, 0.4708, 0.3596], ["O", 0.5085, 0.0845, 0.501], ["O", 0.7824, 0.5271, 0.9706], ["La", 0.2001, 0.7611, 0.655], ["La", 0.1435, 0.396, 0.3877], ["La", 0.6226, 0.4287, 0.0361], ["La", 0.357, 0.7529, 0.3471], ["O", 0.2592, 0.2628, 0.2807], ["O", 0.5091, 0.8155, 0.4531], ["O", 0.6778, 0.9878, 0.3475], ["O", 0.5713, 0.884, 0.7359], ["O", 0.2293, 0.3932, 0.0176], ["O", 0.0286, 0.3348, 0.5625], ["O", 0.486, 0.1343, 0.2724], ["O", 0.6553, 0.268, 0.6211], ["O", 0.8212, 0.2147, 0.412], ["O", 0.8036, 0.9471, 0.5918], ["O", 0.1938, 0.0628, 0.5349], ["O", 0.293, 0.7607, 0.1628], ["La", 0.5008, 0.7708, 0.0735], ["La", 0.6278, 0.0562, 0.6522], ["O", 0.9574, 0.4992, 0.8002], ["O", 0.507, 0.5894, 0.9887], ["La", 0.8547, 0.2658, 0.6089], ["O", 0.3202, 0.9671, 0.3514], ["Mg", 0.6706, 0.8946, 0.8633], ["Mg", 0.8859, 0.4103, 0.9137], ["Mg", 0.6461, 0.3287, 0.7763], ["O", 0.0065, 0.8173, 0.1268], ["O", 0.2736, 0.6385, 0.9299], ["Mg", 0.0167, 0.9701, 0.1855], ["O", 0.568, 0.2933, 0.9164], ["O", 0.7969, 0.7851, 0.8707], ["O", 0.8054, 0.3029, 0.8164], ["O", 0.1398, 0.0441, 0.114], ["O", 0.7466, 0.0381, 0.8271], ["O", 0.0526, 0.5994, 0.0223], ["O", 0.7333, 0.1624, 0.0415], ["La", 0.1665, 0.7946, 0.0028], ["La", 0.3246, 0.5457, 0.1185], ["O", 0.9697, 0.1189, 0.7251], ["O", 0.1782, 0.5675, 0.6727], ["Mg", 0.5214, 0.7782, 0.6144], ["O", 0.9068, 0.5955, 0.2204], ["La", 0.3748, 0.2605, 0.8915], ["O", 0.3458, 0.8931, 0.9849], ["La", 0.5985, 0.4909, 0.5569], ["La", 0.993, 0.5355, 0.6125], ["Mg", 0.7933, 0.7779, 0.5571], ["La", 0.6772, 0.9942, 0.1523], ["O", 0.6668, 0.688, 0.6105], ["O", 0.6118, 0.494, 0.7639], ["O", 0.8714, 0.0496, 0.2039], ["O", 0.1859, 0.7786, 0.4604], ["La", 0.0253, 0.7268, 0.3255], ["O", 0.0103, 0.5502, 0.4233], ["O", 0.7035, 0.3685, 0.2278], ["Mg", 0.5071, 0.9737, 0.3717], ["La", 0.4307, 0.5928, 0.8048], ["O", 0.5033, 0.8863, 0.2262]]}, "run_times": ["r²SCAN and HSE06 on the channel's crystal in our DFT code (4 atoms): 11 s on 16 vCPUs (Intel Xeon).", "melt, quench and vibrations of the glass with PET-MAD, 6 runs (101 atoms): 1,826 to 1,907 s each on 4 vCPUs (AMD EPYC).", "r²SCAN relaxation of the glass in our DFT code, 6 runs (101 atoms): 114 to 884 s each on 16 vCPUs (AMD EPYC, Intel Xeon).", "levels of the glass in our DFT code, once with HSE06 and twice with dielectric-dependent PBE0, 6 runs (101 atoms): 288 to 979 s each on 16 vCPUs (AMD EPYC, Intel Xeon).", "melt and quench of the insulator on the channel with PET-MAD, 10 runs (278 atoms): 1,126 to 1,823 s each on 16 vCPUs (AMD EPYC, Intel Xeon).", "r²SCAN relaxation of the stack in our DFT code, 10 runs (368 atoms): 486 to 1,541 s each on 16 vCPUs (Intel Xeon)."]}